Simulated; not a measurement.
{"formula": "K3Pu3SnSe8", "space_group": "R-3m", "property": "magnetic ground state among collinear orders", "method": {"name": "r²SCAN+rVV10", "program": "dft", "known_error": "On compounds of Ce, Yb and the actinides in our tests, it told rightly whether a magnet has a net moment or is an antiferromagnet in 29 of 41, and gave moments to 30 of 43 that have no magnetic order."}, "notes": ["The moments are spins alone, and a site's is that within a sphere whose radius is about 0.4 of its atom's shortest bond.", "A label such as Se1 counts that element's sites, in the structure's order.", "The values with spin–orbit coupling rest on a further run, with no atom moved and the spins started along c. All the others leave it out. A small change in an actinide's spin doesn't show that the coupling matters little.", "The polarisation is averaged over about 0.1 eV.", "A partly filled 5f shell has several states in r²SCAN, and a calculation can end in one that is up to 0.1 eV per atom above the lowest, with another gap and another ranking of the magnetic orders.", "The moments on plutonium are the spins alone, without the orbital moment, which opposes the spin and is usually as large or larger. The real moments on plutonium, and their order, may be quite different, or they may vanish. With five 5f electrons plutonium's real moment is about 1 μB at most, and with six it is zero, so a larger spin here doesn't mean a larger real moment.", "r²SCAN+rVV10 can give a metal moments that are too large, or that the real one lacks, and can choose the wrong order."], "caution": "Some of these results are doubtful; see the notes after them.", "values": {"magnetic_order": "ferromagnetic", "kind_of_order_is_decided_in_this_method": false, "net_moment_μB_per_formula_unit": 14.61, "magnetisation_T": 0.36, "site_moments_μB": {"Pu": 4.74, "Sn": 0.03, "Se1": -0.09, "Se2": -0.06}, "spin_polarisation_at_fermi_level_percent": 85, "with_spin_orbit": {"sizes_of_spin_moments_μB": {"Pu": 4.52}, "net_spin_moment_μB_per_formula_unit": 14.0}, "without_it_on_the_same_k_points": {"sizes_of_spin_moments_μB": {"Pu": 4.72}, "net_spin_moment_μB_per_formula_unit": 14.5}, "list_of_orders": [{"order": "spins opposed in none of the Pu–Pu pairs at 4.21 Å and all at 8.00 Å", "energy_meV_per_magnetic_atom": -0.3}, {"order": "parallel spins", "energy_meV_per_magnetic_atom": 0}, {"order": "spins opposed in 1/3 of the Pu–Pu pairs at 4.21 Å and 2/3 at 8.00 Å", "energy_meV_per_magnetic_atom": 12.4}, {"order": "spins opposed in 1/3 of the Pu–Pu pairs at 4.21 Å and 5/6 at 8.00 Å", "energy_meV_per_magnetic_atom": 12.6}]}, "structure": {"cell": {"a": 8.411, "c": 22.865}, "sites": [["K", "9d", 0.5, 0, 0.5], ["Pu", "9e", 0.5, 0, 0], ["Sn", "3a", 0, 0, 0], ["Se", "6c", 0, 0, 0.2631], ["Se", "18h", 0.1728, 0.8272, 0.5998]], "relaxed_in": "r²SCAN+rVV10", "starting_structure": "a calculated one from the Alexandria database"}, "ground_state": {"method": "r²SCAN+rVV10", "program": "dft", "energy_above_hull_meV_per_atom": 31}, "notes_on_the_results": {"notes": ["By their coarse meshes of k-points, the list's energies can be several meV off.", "The magnetic order is undecided, since the lowest states are too close to rank with confidence. One of them has opposed spins and no net moment, and the values are for another.", "No state is clearly lower than this one, of those found from six collinear starts. The list's distances and energies, per Pu, are from rougher runs with fewer k-points, on the structure relaxed from parallel spins. With the full k-points, and relaxed only where that promised a gain, the best other state lies 0.1 meV per Pu lower. That is so slight that parallel spins are shown by convention. The list leaves out further states, from +30 up.", "The majority spin has a gap of 0.07 eV, with the Fermi level within 0.05 eV of its upper edge. r²SCAN puts the filled 5f levels of plutonium too high and the empty ones too low, which can close a gap, and then makes its magnetic order and spin polarisation unreliable.", "Spin–orbit coupling takes the ground state's density of states at the Fermi level from 0.52 to 0.63 per eV per atom."]}}